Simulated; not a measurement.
{"material": "amorphous Hf₀.₇B₀.₃O₁.₈₅ on GaN", "family": "amorphous insulators on GaN and silicon carbide", "design": {"channel": "GaN", "host": "Hf", "guest": "B", "share": 0.3, "nitrogen": 0}, "what": "one periodic stack of amorphous Hf₀.₇B₀.₃O₁.₈₅ and GaN(0001), with two interfaces", "formula": "Ga120Hf28B12H18N120O83", "method": "Quenched from the melt with the learned potential PET-MAD, and partly relaxed in r²SCAN with the channel's inner planes held. The barriers use this stack's line-up, HSE06 edges for the channel, and dielectric-dependent PBE0 edges for the vibrating glass. The channel is two mirrored halves, whose backs are capped with hydrogen and face each other across a gap.", "check_against_measurements": {"summary": "Barriers for holes were compared with 18 photoemission values from three groups, mostly of simple oxides on GaN. A change of insulator within one group's values was 0.63 eV off, against 1.03 eV for predicting no change, but among the metal oxides alone it was hardly better than predicting no change. Barriers for electrons failed the same check (1.6 eV off, no better than no change), and oxynitrides, the interface's own dipole and the other properties are unchecked.", "properties": {"barrier for holes": {"bar": "missed, with an error in a change of 0.63 eV, where 0.5 was allowed and predicting no change gives 1.03", "least_change_taken_as_resolved": "0.65 eV"}}, "failed": {"barrier for electrons": "an error in a change of 1.63 eV, against a bar of 0.50 and 1.60 for predicting no change"}}, "known_limit": "Against 12 measured cases on GaN and SiC, ten of this method's conduction edges were within about 0.8 eV, as often high as low. MgO's was about 3 eV too low, and that of an oxide of Al and Ti 1.5 eV too high. So a change in the barrier for electrons between insulators was no better than predicting none.", "caveats": ["By our own rule, a cell is partly crystallised if its cations' strongest Bragg peak is over half a perfect crystal's. Glassy ones have 0.15 to 0.4 of it, and some lie between.", "The hybrid's gaps of these glasses can miss those of real films by about 2 eV either way. Silica's is 9.9 eV against a measured 8.9 (Afanas'ev and Stesmans, 2000), and MgO's barriers on GaN are 2.3 eV for holes and 0.1 for electrons, against a measured 1.2 and 2.8 (Supardan and colleagues, 2019)."], "against_photoemission": "This very pair wasn't compared. In the check's HfO₂ on GaN, the barrier for holes is 0.31 eV above the median of 2 series of measurements (whose values span 1.3 eV). This design may miss by another amount.", "quench_ps": 13.8, "partly_crystallised": false, "strongest_bragg_peak_of_the_cations": 0.205, "barriers_ev": {"electrons": 1.932, "holes": 1.728}, "r2scan_gap_at_one_k_point_ev": 2.279, "largest_force_left_ev_angstrom": 0.119, "structure_from_learned_potential": {"lattice_angstrom": [[9.567, 5.524, 0.0], [-9.567, 5.524, 0.0], [0.0, 0.0, 46.262]], "sites_fractional": [["Ga", 0.9996, 0.4976, 0.6065], ["Ga", 0.1695, 0.8346, 0.5996], ["Ga", 0.9999, 0.0019, 0.6093], ["Ga", 0.1662, 0.33, 0.607], ["Ga", 0.3369, 0.6677, 0.606], ["Ga", 0.3371, 0.1698, 0.6066], ["Ga", 0.4992, 0.4996, 0.6077], ["Ga", 0.6717, 0.833, 0.605], ["Ga", 0.5121, 0.0052, 0.6085], ["Ga", 0.6699, 0.3356, 0.6065], ["Ga", 0.834, 0.6657, 0.6079], ["Ga", 0.838, 0.168, 0.6035], ["N", 0.1688, 0.667, 0.5926], ["N", 0.3408, 0.0012, 0.5942], ["N", 0.1662, 0.1625, 0.5929], ["N", 0.3317, 0.4994, 0.5929], ["N", 0.5038, 0.8355, 0.5929], ["N", 0.5032, 0.3354, 0.5925], ["N", 0.6671, 0.6635, 0.5928], ["N", 0.8372, 0.9989, 0.5917], ["N", 0.6697, 0.1685, 0.5917], ["N", 0.8371, 0.5036, 0.5928], ["N", 0.0022, 0.8363, 0.5937], ["N", 0.0055, 0.3368, 0.5915], ["Ga", 0.1669, 0.6648, 0.5497], ["Ga", 0.3367, 0.0024, 0.5503], ["Ga", 0.1659, 0.1658, 0.5509], ["Ga", 0.3331, 0.4993, 0.5507], ["Ga", 0.5008, 0.8343, 0.5507], ["Ga", 0.501, 0.3344, 0.5507], ["Ga", 0.6661, 0.6654, 0.5507], ["Ga", 0.8343, 0.9998, 0.55], ["Ga", 0.6668, 0.167, 0.5501], ["Ga", 0.8336, 0.5005, 0.5507], ["Ga", 0.9981, 0.8341, 0.5504], ["Ga", 0.0014, 0.3341, 0.55], ["N", 0.0, 0.5, 0.5365], ["N", 0.1667, 0.8333, 0.5365], ["N", 0.0, 0.0, 0.5365], ["N", 0.1667, 0.3333, 0.5365], ["N", 0.3333, 0.6667, 0.5365], ["N", 0.3333, 0.1667, 0.5365], ["N", 0.5, 0.5, 0.5365], ["N", 0.6667, 0.8333, 0.5365], ["N", 0.5, 0.0, 0.5365], ["N", 0.6667, 0.3333, 0.5365], ["N", 0.8333, 0.6667, 0.5365], ["N", 0.8333, 0.1667, 0.5365], ["Ga", 0.0, 0.5, 0.4942], ["Ga", 0.1667, 0.8333, 0.4942], ["Ga", 0.0, 0.0, 0.4942], ["Ga", 0.1667, 0.3333, 0.4942], ["Ga", 0.3333, 0.6667, 0.4942], ["Ga", 0.3333, 0.1667, 0.4942], ["Ga", 0.5, 0.5, 0.4942], ["Ga", 0.6667, 0.8333, 0.4942], ["Ga", 0.5, 0.0, 0.4942], ["Ga", 0.6667, 0.3333, 0.4942], ["Ga", 0.8333, 0.6667, 0.4942], ["Ga", 0.8333, 0.1667, 0.4942], ["N", 0.1667, 0.6667, 0.4804], ["N", 0.3333, 1.0, 0.4804], ["N", 0.1667, 0.1667, 0.4804], ["N", 0.3333, 0.5, 0.4804], ["N", 0.5, 0.8333, 0.4804], ["N", 0.5, 0.3333, 0.4804], ["N", 0.6667, 0.6667, 0.4804], ["N", 0.8333, 1.0, 0.4804], ["N", 0.6667, 0.1667, 0.4804], ["N", 0.8333, 0.5, 0.4804], ["N", 0.0, 0.8333, 0.4804], ["N", 1.0, 0.3333, 0.4804], ["Ga", 0.1667, 0.6667, 0.4381], ["Ga", 0.3333, 1.0, 0.4381], ["Ga", 0.1667, 0.1667, 0.4381], ["Ga", 0.3333, 0.5, 0.4381], ["Ga", 0.5, 0.8333, 0.4381], ["Ga", 0.5, 0.3333, 0.4381], ["Ga", 0.6667, 0.6667, 0.4381], ["Ga", 0.8333, 1.0, 0.4381], ["Ga", 0.6667, 0.1667, 0.4381], ["Ga", 0.8333, 0.5, 0.4381], ["Ga", 0.0, 0.8333, 0.4381], ["Ga", 1.0, 0.3333, 0.4381], ["N", 0.0, 0.5, 0.4242], ["N", 0.1667, 0.8333, 0.4242], ["N", 0.0, 0.0, 0.4242], ["N", 0.1667, 0.3333, 0.4242], ["N", 0.3333, 0.6667, 0.4242], ["N", 0.3333, 0.1667, 0.4242], ["N", 0.5, 0.5, 0.4242], ["N", 0.6667, 0.8333, 0.4242], ["N", 0.5, 0.0, 0.4242], ["N", 0.6667, 0.3333, 0.4242], ["N", 0.8333, 0.6667, 0.4242], ["N", 0.8333, 0.1667, 0.4242], ["Ga", 0.0, 0.5, 0.3819], ["Ga", 0.1667, 0.8333, 0.3819], ["Ga", 0.0, 0.0, 0.3819], ["Ga", 0.1667, 0.3333, 0.3819], ["Ga", 0.3333, 0.6667, 0.3819], ["Ga", 0.3333, 0.1667, 0.3819], ["Ga", 0.5, 0.5, 0.3819], ["Ga", 0.6667, 0.8333, 0.3819], ["Ga", 0.5, 0.0, 0.3819], ["Ga", 0.6667, 0.3333, 0.3819], ["Ga", 0.8333, 0.6667, 0.3819], ["Ga", 0.8333, 0.1667, 0.3819], ["N", 0.1667, 0.6667, 0.3681], ["N", 0.3333, 1.0, 0.3681], ["N", 0.1667, 0.1667, 0.3681], ["N", 0.3333, 0.5, 0.3681], ["N", 0.5, 0.8333, 0.3681], ["N", 0.5, 0.3333, 0.3681], ["N", 0.6667, 0.6667, 0.3681], ["N", 0.8333, 1.0, 0.3681], ["N", 0.6667, 0.1667, 0.3681], ["N", 0.8333, 0.5, 0.3681], ["N", 0.0, 0.8333, 0.3681], ["N", 1.0, 0.3333, 0.3681], ["H", 0.3333, 1.0, 0.346], ["H", 0.1667, 0.1667, 0.346], ["H", 0.3333, 0.5, 0.346], ["H", 0.5, 0.8333, 0.346], ["H", 0.6667, 0.6667, 0.346], ["H", 0.6667, 0.1667, 0.346], ["H", 0.8333, 0.5, 0.346], ["H", 0.0, 0.8333, 0.346], ["H", 1.0, 0.3333, 0.346], ["Ga", 0.9988, 0.4984, 0.9996], ["Ga", 0.1629, 0.8333, 0.9988], ["Ga", 0.9971, 0.0015, 0.9991], ["Ga", 0.167, 0.3362, 0.0004], ["Ga", 0.3305, 0.6647, 0.0006], ["Ga", 0.3313, 0.1705, 0.0001], ["Ga", 0.4937, 0.4973, 0.0012], ["Ga", 0.6702, 0.8346, 0.0005], ["Ga", 0.4976, 0.004, 0.0012], ["Ga", 0.6631, 0.3329, 0.0008], ["Ga", 0.8325, 0.6663, 0.9986], ["Ga", 0.8376, 0.1683, 0.0016], ["N", 0.1635, 0.6669, 0.013], ["N", 0.3306, 0.0012, 0.014], ["N", 0.1637, 0.1681, 0.0135], ["N", 0.3298, 0.5011, 0.0154], ["N", 0.4996, 0.8359, 0.0134], ["N", 0.498, 0.3327, 0.0148], ["N", 0.6646, 0.6645, 0.0132], ["N", 0.8326, 0.0003, 0.015], ["N", 0.6679, 0.1667, 0.0135], ["N", 0.8333, 0.4997, 0.014], ["N", 0.9976, 0.8351, 0.013], ["N", 0.002, 0.3363, 0.0146], ["Ga", 0.166, 0.6667, 0.0556], ["Ga", 0.3326, 0.0, 0.056], ["Ga", 0.1661, 0.1667, 0.0557], ["Ga", 0.3328, 0.5001, 0.0567], ["Ga", 0.5002, 0.8336, 0.0558], ["Ga", 0.4997, 0.333, 0.0564], ["Ga", 0.6669, 0.6662, 0.0556], ["Ga", 0.8336, 0.9999, 0.0565], ["Ga", 0.667, 0.1667, 0.0561], ["Ga", 0.8338, 0.5003, 0.0558], ["Ga", 0.9997, 0.8336, 0.0553], ["Ga", 0.001, 0.3344, 0.0564], ["N", 0.0, 0.5, 0.07], ["N", 0.1667, 0.8333, 0.07], ["N", 0.0, 0.0, 0.07], ["N", 0.1667, 0.3333, 0.07], ["N", 0.3333, 0.6667, 0.07], ["N", 0.3333, 0.1667, 0.07], ["N", 0.5, 0.5, 0.07], ["N", 0.6667, 0.8333, 0.07], ["N", 0.5, 0.0, 0.07], ["N", 0.6667, 0.3333, 0.07], ["N", 0.8333, 0.6667, 0.07], ["N", 0.8333, 0.1667, 0.07], ["Ga", 0.0, 0.5, 0.1123], ["Ga", 0.1667, 0.8333, 0.1123], ["Ga", 0.0, 0.0, 0.1123], ["Ga", 0.1667, 0.3333, 0.1123], ["Ga", 0.3333, 0.6667, 0.1123], ["Ga", 0.3333, 0.1667, 0.1123], ["Ga", 0.5, 0.5, 0.1123], ["Ga", 0.6667, 0.8333, 0.1123], ["Ga", 0.5, 0.0, 0.1123], ["Ga", 0.6667, 0.3333, 0.1123], ["Ga", 0.8333, 0.6667, 0.1123], ["Ga", 0.8333, 0.1667, 0.1123], ["N", 0.1667, 0.6667, 0.1261], ["N", 0.3333, 1.0, 0.1261], ["N", 0.1667, 0.1667, 0.1261], ["N", 0.3333, 0.5, 0.1261], ["N", 0.5, 0.8333, 0.1261], ["N", 0.5, 0.3333, 0.1261], ["N", 0.6667, 0.6667, 0.1261], ["N", 0.8333, 1.0, 0.1261], ["N", 0.6667, 0.1667, 0.1261], ["N", 0.8333, 0.5, 0.1261], ["N", 0.0, 0.8333, 0.1261], ["N", 1.0, 0.3333, 0.1261], ["Ga", 0.1667, 0.6667, 0.1684], ["Ga", 0.3333, 1.0, 0.1684], ["Ga", 0.1667, 0.1667, 0.1684], ["Ga", 0.3333, 0.5, 0.1684], ["Ga", 0.5, 0.8333, 0.1684], ["Ga", 0.5, 0.3333, 0.1684], ["Ga", 0.6667, 0.6667, 0.1684], ["Ga", 0.8333, 1.0, 0.1684], ["Ga", 0.6667, 0.1667, 0.1684], ["Ga", 0.8333, 0.5, 0.1684], ["Ga", 0.0, 0.8333, 0.1684], ["Ga", 1.0, 0.3333, 0.1684], ["N", 0.0, 0.5, 0.1823], ["N", 0.1667, 0.8333, 0.1823], ["N", 0.0, 0.0, 0.1823], ["N", 0.1667, 0.3333, 0.1823], ["N", 0.3333, 0.6667, 0.1823], ["N", 0.3333, 0.1667, 0.1823], ["N", 0.5, 0.5, 0.1823], ["N", 0.6667, 0.8333, 0.1823], ["N", 0.5, 0.0, 0.1823], ["N", 0.6667, 0.3333, 0.1823], ["N", 0.8333, 0.6667, 0.1823], ["N", 0.8333, 0.1667, 0.1823], ["Ga", 0.0, 0.5, 0.2246], ["Ga", 0.1667, 0.8333, 0.2246], ["Ga", 0.0, 0.0, 0.2246], ["Ga", 0.1667, 0.3333, 0.2246], ["Ga", 0.3333, 0.6667, 0.2246], ["Ga", 0.3333, 0.1667, 0.2246], ["Ga", 0.5, 0.5, 0.2246], ["Ga", 0.6667, 0.8333, 0.2246], ["Ga", 0.5, 0.0, 0.2246], ["Ga", 0.6667, 0.3333, 0.2246], ["Ga", 0.8333, 0.6667, 0.2246], ["Ga", 0.8333, 0.1667, 0.2246], ["N", 0.1667, 0.6667, 0.2384], ["N", 0.3333, 1.0, 0.2384], ["N", 0.1667, 0.1667, 0.2384], ["N", 0.3333, 0.5, 0.2384], ["N", 0.5, 0.8333, 0.2384], ["N", 0.5, 0.3333, 0.2384], ["N", 0.6667, 0.6667, 0.2384], ["N", 0.8333, 1.0, 0.2384], ["N", 0.6667, 0.1667, 0.2384], ["N", 0.8333, 0.5, 0.2384], ["N", 0.0, 0.8333, 0.2384], ["N", 1.0, 0.3333, 0.2384], ["H", 0.3333, 1.0, 0.2604], ["H", 0.1667, 0.1667, 0.2604], ["H", 0.3333, 0.5, 0.2604], ["H", 0.5, 0.8333, 0.2604], ["H", 0.6667, 0.6667, 0.2604], ["H", 0.6667, 0.1667, 0.2604], ["H", 0.8333, 0.5, 0.2604], ["H", 0.0, 0.8333, 0.2604], ["H", 1.0, 0.3333, 0.2604], ["O", 0.4921, 0.398, 0.7065], ["O", 0.3772, 0.3381, 0.7617], ["O", 0.7696, 0.938, 0.7923], ["Hf", 0.4938, 0.236, 0.729], ["O", 0.35, 0.6736, 0.9611], ["O", 0.9121, 0.1092, 0.9192], ["Hf", 0.7281, 0.2161, 0.6703], ["Hf", 0.7538, 0.3878, 0.8702], ["O", 0.1159, 0.6362, 0.7329], ["Hf", 0.9852, 0.163, 0.6736], ["Hf", 0.8268, 0.8107, 0.6744], ["O", 0.1522, 0.5335, 0.9039], ["B", 0.9732, 0.9206, 0.8707], ["B", 0.0037, 0.006, 0.7345], ["O", 0.4669, 0.7881, 0.9054], ["O", 0.1721, 0.8529, 0.7662], ["O", 0.6696, 0.6249, 0.7686], ["Hf", 0.8132, 0.4759, 0.9413], ["Hf", 0.3418, 0.3215, 0.669], ["Hf", 0.0712, 0.4557, 0.8619], ["O", 0.8608, 0.1792, 0.6422], ["O", 0.7193, 0.3529, 0.826], ["O", 0.4624, 0.484, 0.6463], ["B", 0.3897, 0.3053, 0.7898], ["O", 0.2778, 0.1969, 0.8035], ["Hf", 0.2841, 0.0788, 0.8597], ["O", 0.8396, 0.8998, 0.8765], ["O", 0.3596, 0.7063, 0.6453], ["O", 0.3381, 0.1767, 0.6456], ["O", 0.1932, 0.9341, 0.8261], ["O", 0.8439, 0.6937, 0.6467], ["Hf", 0.88, 0.1112, 0.8754], ["O", 0.0197, 0.5121, 0.6453], ["B", 0.5769, 0.0775, 0.8699], ["O", 0.9729, 0.0127, 0.9599], ["O", 0.9536, 0.3437, 0.684], ["O", 0.3484, 0.0789, 0.7582], ["O", 0.1837, 0.5475, 0.6813], ["O", 0.6313, 0.7421, 0.6949], ["O", 0.8147, 0.6809, 0.7092], ["O", 0.1575, 0.2968, 0.6465], ["O", 0.4651, 0.9984, 0.8501], ["O", 0.5111, 0.3872, 0.8054], ["O", 0.0921, 0.4642, 0.8167], ["O", 0.6048, 0.0697, 0.8077], ["Hf", 0.3157, 0.0107, 0.9402], ["Hf", 0.988, 0.7255, 0.732], ["B", 0.3256, 0.4193, 0.9486], ["O", 0.368, 0.5333, 0.7254], ["O", 0.9803, 0.9629, 0.8099], ["O", 0.5431, 0.6149, 0.8777], ["Hf", 0.7932, 0.2247, 0.8138], ["O", 0.958, 0.0009, 0.707], ["B", 0.2996, 0.6653, 0.6717], ["O", 0.7542, 0.0442, 0.6879], ["O", 0.9827, 0.4695, 0.9591], ["O", 0.8913, 0.1825, 0.9628], ["O", 0.3195, 0.1608, 0.9607], ["O", 0.5873, 0.1974, 0.8799], ["O", 0.1743, 0.8499, 0.9595], ["O", 0.8593, 0.3622, 0.9092], ["Hf", 0.5814, 0.8826, 0.673], ["Hf", 0.5063, 0.8381, 0.9455], ["O", 0.3346, 0.4351, 0.9193], ["O", 0.2616, 0.6481, 0.7785], ["Hf", 0.0613, 0.7274, 0.8386], ["O", 0.7388, 0.5188, 0.9027], ["O", 0.2891, 0.0066, 0.8974], ["O", 0.6734, 0.0384, 0.8749], ["O", 0.8893, 0.1034, 0.8286], ["B", 0.3073, 0.9392, 0.7553], ["O", 0.8506, 0.3456, 0.7807], ["Hf", 0.0376, 0.5183, 0.773], ["O", 0.4766, 0.8301, 0.8167], ["Hf", 0.3031, 0.6287, 0.8191], ["O", 0.3848, 0.8947, 0.742], ["O", 0.1212, 0.8603, 0.6966], ["O", 0.5602, 0.0239, 0.6482], ["Hf", 0.3529, 0.5891, 0.8964], ["O", 0.3824, 0.7618, 0.6929], ["O", 0.0541, 0.2926, 0.8855], ["B", 0.8816, 0.0001, 0.8102], ["O", 0.626, 0.3427, 0.7585], ["O", 0.674, 0.8517, 0.961], ["O", 0.8653, 0.2851, 0.8555], ["O", 0.6098, 0.1957, 0.7044], ["O", 0.171, 0.2678, 0.6982], ["Hf", 0.4747, 0.4664, 0.8438], ["O", 0.9651, 0.7918, 0.8687], ["Hf", 0.5847, 0.5995, 0.7254], ["Hf", 0.0177, 0.3483, 0.9282], ["O", 0.6941, 0.5508, 0.8475], ["O", 0.0848, 0.0478, 0.8681], ["O", 0.9572, 0.6221, 0.8055], ["O", 0.5351, 0.7525, 0.7488], ["O", 0.689, 0.3295, 0.645], ["O", 0.095, 0.3921, 0.7541], ["O", 0.6627, 0.329, 0.9616], ["Hf", 0.2184, 0.3365, 0.7383], ["O", 0.4435, 0.4625, 0.9636], ["O", 0.9752, 0.8879, 0.7503], ["O", 0.3867, 0.2824, 0.8611], ["O", 0.8384, 0.6445, 0.9599], ["O", 0.0971, 0.1222, 0.7509], ["O", 0.4665, 0.5947, 0.8117], ["Hf", 0.7314, 0.4713, 0.7887], ["O", 0.9746, 0.9962, 0.6503], ["O", 0.2156, 0.692, 0.8494], ["O", 0.48, 0.9982, 0.9589], ["O", 0.8832, 0.5639, 0.7563], ["O", 0.1864, 0.3615, 0.9594], ["O", 0.3069, 0.1132, 0.7007], ["B", 0.049, 0.4649, 0.6695], ["Hf", 0.7409, 0.6736, 0.8814], ["Hf", 0.6069, 0.7528, 0.786], ["O", 0.6847, 0.8332, 0.6449], ["B", 0.5128, 0.9629, 0.8244], ["O", 0.9533, 0.5496, 0.8639], ["Hf", 0.3206, 0.6908, 0.7355], ["B", 0.2155, 0.9871, 0.6972], ["O", 0.295, 0.502, 0.8554], ["Hf", 0.1445, 0.0088, 0.7852], ["B", 0.918, 0.0853, 0.9485]]}, "structure_after_r2scan": {"lattice_angstrom": [[9.567, 5.524, 0.0], [-9.567, 5.524, 0.0], [0.0, 0.0, 46.262]], "sites_fractional": [["Ga", 0.9977, 0.4959, 0.6067], ["Ga", 0.1678, 0.8331, 0.6001], ["Ga", 0.9979, 0.9999, 0.6093], ["Ga", 0.164, 0.3277, 0.6073], ["Ga", 0.335, 0.6655, 0.6057], ["Ga", 0.3347, 0.1673, 0.6068], ["Ga", 0.4968, 0.4967, 0.608], ["Ga", 0.6696, 0.8309, 0.605], ["Ga", 0.5101, 0.0027, 0.6085], ["Ga", 0.668, 0.3332, 0.6067], ["Ga", 0.832, 0.6636, 0.6078], ["Ga", 0.8357, 0.1659, 0.6037], ["N", 0.167, 0.6654, 0.5927], ["N", 0.3393, 0.9996, 0.5941], ["N", 0.1644, 0.1609, 0.5929], ["N", 0.33, 0.4971, 0.593], ["N", 0.5021, 0.8336, 0.5928], ["N", 0.5011, 0.333, 0.5927], ["N", 0.6648, 0.6613, 0.5929], ["N", 0.8354, 0.9971, 0.5918], ["N", 0.6679, 0.1664, 0.5917], ["N", 0.8353, 0.5013, 0.5928], ["N", 0.0005, 0.8346, 0.5937], ["N", 0.0036, 0.335, 0.5918], ["Ga", 0.1665, 0.6646, 0.5499], ["Ga", 0.3365, 0.0022, 0.5504], ["Ga", 0.1657, 0.1657, 0.551], ["Ga", 0.3328, 0.4988, 0.5508], ["Ga", 0.5008, 0.8342, 0.5507], ["Ga", 0.5007, 0.3341, 0.5509], ["Ga", 0.6658, 0.665, 0.5508], ["Ga", 0.8341, 0.9996, 0.5502], ["Ga", 0.6666, 0.1669, 0.5503], ["Ga", 0.8333, 0.5001, 0.5508], ["Ga", 0.9979, 0.834, 0.5504], ["Ga", 0.0013, 0.3339, 0.5502], ["N", 0.0, 0.5, 0.5365], ["N", 0.1667, 0.8333, 0.5365], ["N", 0.0, 0.0, 0.5365], ["N", 0.1667, 0.3333, 0.5365], ["N", 0.3333, 0.6667, 0.5365], ["N", 0.3333, 0.1667, 0.5365], ["N", 0.5, 0.5, 0.5365], ["N", 0.6667, 0.8333, 0.5365], ["N", 0.5, 0.0, 0.5365], ["N", 0.6667, 0.3333, 0.5365], ["N", 0.8333, 0.6667, 0.5365], ["N", 0.8333, 0.1667, 0.5365], ["Ga", 0.0, 0.5, 0.4942], ["Ga", 0.1667, 0.8333, 0.4942], ["Ga", 0.0, 0.0, 0.4942], ["Ga", 0.1667, 0.3333, 0.4942], ["Ga", 0.3333, 0.6667, 0.4942], ["Ga", 0.3333, 0.1667, 0.4942], ["Ga", 0.5, 0.5, 0.4942], ["Ga", 0.6667, 0.8333, 0.4942], ["Ga", 0.5, 0.0, 0.4942], ["Ga", 0.6667, 0.3333, 0.4942], ["Ga", 0.8333, 0.6667, 0.4942], ["Ga", 0.8333, 0.1667, 0.4942], ["N", 0.1667, 0.6667, 0.4804], ["N", 0.3333, 1.0, 0.4804], ["N", 0.1667, 0.1667, 0.4804], ["N", 0.3333, 0.5, 0.4804], ["N", 0.5, 0.8333, 0.4804], ["N", 0.5, 0.3333, 0.4804], ["N", 0.6667, 0.6667, 0.4804], ["N", 0.8333, 1.0, 0.4804], ["N", 0.6667, 0.1667, 0.4804], ["N", 0.8333, 0.5, 0.4804], ["N", 0.0, 0.8333, 0.4804], ["N", 1.0, 0.3333, 0.4804], ["Ga", 0.1667, 0.6667, 0.4381], ["Ga", 0.3333, 1.0, 0.4381], ["Ga", 0.1667, 0.1667, 0.4381], ["Ga", 0.3333, 0.5, 0.4381], ["Ga", 0.5, 0.8333, 0.4381], ["Ga", 0.5, 0.3333, 0.4381], ["Ga", 0.6667, 0.6667, 0.4381], ["Ga", 0.8333, 1.0, 0.4381], ["Ga", 0.6667, 0.1667, 0.4381], ["Ga", 0.8333, 0.5, 0.4381], ["Ga", 0.0, 0.8333, 0.4381], ["Ga", 1.0, 0.3333, 0.4381], ["N", 0.0, 0.5, 0.4242], ["N", 0.1667, 0.8333, 0.4242], ["N", 0.0, 0.0, 0.4242], ["N", 0.1667, 0.3333, 0.4242], ["N", 0.3333, 0.6667, 0.4242], ["N", 0.3333, 0.1667, 0.4242], ["N", 0.5, 0.5, 0.4242], ["N", 0.6667, 0.8333, 0.4242], ["N", 0.5, 0.0, 0.4242], ["N", 0.6667, 0.3333, 0.4242], ["N", 0.8333, 0.6667, 0.4242], ["N", 0.8333, 0.1667, 0.4242], ["Ga", 0.0, 0.5, 0.3819], ["Ga", 0.1667, 0.8333, 0.3819], ["Ga", 0.0, 0.0, 0.3819], ["Ga", 0.1667, 0.3333, 0.3819], ["Ga", 0.3333, 0.6667, 0.3819], ["Ga", 0.3333, 0.1667, 0.3819], ["Ga", 0.5, 0.5, 0.3819], ["Ga", 0.6667, 0.8333, 0.3819], ["Ga", 0.5, 0.0, 0.3819], ["Ga", 0.6667, 0.3333, 0.3819], ["Ga", 0.8333, 0.6667, 0.3819], ["Ga", 0.8333, 0.1667, 0.3819], ["N", 0.1667, 0.6667, 0.3681], ["N", 0.3333, 1.0, 0.3681], ["N", 0.1667, 0.1667, 0.3681], ["N", 0.3333, 0.5, 0.3681], ["N", 0.5, 0.8333, 0.3681], ["N", 0.5, 0.3333, 0.3681], ["N", 0.6667, 0.6667, 0.3681], ["N", 0.8333, 1.0, 0.3681], ["N", 0.6667, 0.1667, 0.3681], ["N", 0.8333, 0.5, 0.3681], ["N", 0.0, 0.8333, 0.3681], ["N", 1.0, 0.3333, 0.3681], ["H", 0.3333, 1.0, 0.346], ["H", 0.1667, 0.1667, 0.346], ["H", 0.3333, 0.5, 0.346], ["H", 0.5, 0.8333, 0.346], ["H", 0.6667, 0.6667, 0.346], ["H", 0.6667, 0.1667, 0.346], ["H", 0.8333, 0.5, 0.346], ["H", 0.0, 0.8333, 0.346], ["H", 1.0, 0.3333, 0.346], ["Ga", 0.9989, 0.4985, 0.9993], ["Ga", 0.1633, 0.8338, 0.9986], ["Ga", 0.9975, 0.0016, 0.999], ["Ga", 0.1678, 0.3366, 0.0005], ["Ga", 0.3312, 0.6653, 0.0008], ["Ga", 0.3316, 0.1702, 0.9998], ["Ga", 0.4941, 0.4972, 0.0012], ["Ga", 0.6699, 0.8354, 0.0007], ["Ga", 0.4974, 0.004, 0.0009], ["Ga", 0.664, 0.3336, 0.0006], ["Ga", 0.8329, 0.6667, 0.9986], ["Ga", 0.8385, 0.1682, 0.0012], ["N", 0.1638, 0.6671, 0.0128], ["N", 0.331, 0.0014, 0.0139], ["N", 0.1643, 0.1682, 0.0134], ["N", 0.3304, 0.5015, 0.0155], ["N", 0.4997, 0.8367, 0.0136], ["N", 0.4986, 0.3325, 0.0146], ["N", 0.6649, 0.6651, 0.013], ["N", 0.8335, 0.001, 0.015], ["N", 0.6686, 0.1668, 0.013], ["N", 0.8339, 0.5001, 0.0139], ["N", 0.9982, 0.8354, 0.0128], ["N", 0.0023, 0.3364, 0.0143], ["Ga", 0.1659, 0.6667, 0.0555], ["Ga", 0.3326, 0.0001, 0.0559], ["Ga", 0.1661, 0.1667, 0.0557], ["Ga", 0.3327, 0.5001, 0.0567], ["Ga", 0.5001, 0.8339, 0.0559], ["Ga", 0.4997, 0.3329, 0.0563], ["Ga", 0.6669, 0.6663, 0.0556], ["Ga", 0.8338, 0.0001, 0.0564], ["Ga", 0.6671, 0.1667, 0.0559], ["Ga", 0.8338, 0.5004, 0.0558], ["Ga", 0.9997, 0.8337, 0.0553], ["Ga", 0.0009, 0.3345, 0.0562], ["N", 0.0, 0.5, 0.07], ["N", 0.1667, 0.8333, 0.07], ["N", 0.0, 0.0, 0.07], ["N", 0.1667, 0.3333, 0.07], ["N", 0.3333, 0.6667, 0.07], ["N", 0.3333, 0.1667, 0.07], ["N", 0.5, 0.5, 0.07], ["N", 0.6667, 0.8333, 0.07], ["N", 0.5, 0.0, 0.07], ["N", 0.6667, 0.3333, 0.07], ["N", 0.8333, 0.6667, 0.07], ["N", 0.8333, 0.1667, 0.07], ["Ga", 0.0, 0.5, 0.1123], ["Ga", 0.1667, 0.8333, 0.1123], ["Ga", 0.0, 0.0, 0.1123], ["Ga", 0.1667, 0.3333, 0.1123], ["Ga", 0.3333, 0.6667, 0.1123], ["Ga", 0.3333, 0.1667, 0.1123], ["Ga", 0.5, 0.5, 0.1123], ["Ga", 0.6667, 0.8333, 0.1123], ["Ga", 0.5, 0.0, 0.1123], ["Ga", 0.6667, 0.3333, 0.1123], ["Ga", 0.8333, 0.6667, 0.1123], ["Ga", 0.8333, 0.1667, 0.1123], ["N", 0.1667, 0.6667, 0.1261], ["N", 0.3333, 1.0, 0.1261], ["N", 0.1667, 0.1667, 0.1261], ["N", 0.3333, 0.5, 0.1261], ["N", 0.5, 0.8333, 0.1261], ["N", 0.5, 0.3333, 0.1261], ["N", 0.6667, 0.6667, 0.1261], ["N", 0.8333, 1.0, 0.1261], ["N", 0.6667, 0.1667, 0.1261], ["N", 0.8333, 0.5, 0.1261], ["N", 0.0, 0.8333, 0.1261], ["N", 1.0, 0.3333, 0.1261], ["Ga", 0.1667, 0.6667, 0.1684], ["Ga", 0.3333, 1.0, 0.1684], ["Ga", 0.1667, 0.1667, 0.1684], ["Ga", 0.3333, 0.5, 0.1684], ["Ga", 0.5, 0.8333, 0.1684], ["Ga", 0.5, 0.3333, 0.1684], ["Ga", 0.6667, 0.6667, 0.1684], ["Ga", 0.8333, 1.0, 0.1684], ["Ga", 0.6667, 0.1667, 0.1684], ["Ga", 0.8333, 0.5, 0.1684], ["Ga", 0.0, 0.8333, 0.1684], ["Ga", 1.0, 0.3333, 0.1684], ["N", 0.0, 0.5, 0.1823], ["N", 0.1667, 0.8333, 0.1823], ["N", 0.0, 0.0, 0.1823], ["N", 0.1667, 0.3333, 0.1823], ["N", 0.3333, 0.6667, 0.1823], ["N", 0.3333, 0.1667, 0.1823], ["N", 0.5, 0.5, 0.1823], ["N", 0.6667, 0.8333, 0.1823], ["N", 0.5, 0.0, 0.1823], ["N", 0.6667, 0.3333, 0.1823], ["N", 0.8333, 0.6667, 0.1823], ["N", 0.8333, 0.1667, 0.1823], ["Ga", 0.0, 0.5, 0.2246], ["Ga", 0.1667, 0.8333, 0.2246], ["Ga", 0.0, 0.0, 0.2246], ["Ga", 0.1667, 0.3333, 0.2246], ["Ga", 0.3333, 0.6667, 0.2246], ["Ga", 0.3333, 0.1667, 0.2246], ["Ga", 0.5, 0.5, 0.2246], ["Ga", 0.6667, 0.8333, 0.2246], ["Ga", 0.5, 0.0, 0.2246], ["Ga", 0.6667, 0.3333, 0.2246], ["Ga", 0.8333, 0.6667, 0.2246], ["Ga", 0.8333, 0.1667, 0.2246], ["N", 0.1667, 0.6667, 0.2384], ["N", 0.3333, 1.0, 0.2384], ["N", 0.1667, 0.1667, 0.2384], ["N", 0.3333, 0.5, 0.2384], ["N", 0.5, 0.8333, 0.2384], ["N", 0.5, 0.3333, 0.2384], ["N", 0.6667, 0.6667, 0.2384], ["N", 0.8333, 1.0, 0.2384], ["N", 0.6667, 0.1667, 0.2384], ["N", 0.8333, 0.5, 0.2384], ["N", 0.0, 0.8333, 0.2384], ["N", 1.0, 0.3333, 0.2384], ["H", 0.3333, 1.0, 0.2604], ["H", 0.1667, 0.1667, 0.2604], ["H", 0.3333, 0.5, 0.2604], ["H", 0.5, 0.8333, 0.2604], ["H", 0.6667, 0.6667, 0.2604], ["H", 0.6667, 0.1667, 0.2604], ["H", 0.8333, 0.5, 0.2604], ["H", 0.0, 0.8333, 0.2604], ["H", 1.0, 0.3333, 0.2604], ["O", 0.4851, 0.3877, 0.7068], ["O", 0.3684, 0.3189, 0.7617], ["O", 0.7625, 0.9215, 0.7936], ["Hf", 0.4878, 0.2269, 0.73], ["O", 0.3522, 0.6745, 0.9613], ["O", 0.8978, 0.0922, 0.9187], ["Hf", 0.7214, 0.2099, 0.6706], ["Hf", 0.7524, 0.3696, 0.872], ["O", 0.1063, 0.6209, 0.7318], ["Hf", 0.9779, 0.1547, 0.6739], ["Hf", 0.8198, 0.8033, 0.6744], ["O", 0.1516, 0.5275, 0.9035], ["B", 0.9721, 0.9122, 0.8691], ["B", 0.9962, 0.9938, 0.7345], ["O", 0.4674, 0.7844, 0.9051], ["O", 0.1648, 0.8382, 0.7648], ["O", 0.6615, 0.6129, 0.7683], ["Hf", 0.8141, 0.4786, 0.9404], ["Hf", 0.3349, 0.3129, 0.6694], ["Hf", 0.0705, 0.4463, 0.8619], ["O", 0.8541, 0.1723, 0.6423], ["O", 0.715, 0.3433, 0.8275], ["O", 0.4564, 0.4739, 0.6465], ["B", 0.3835, 0.2898, 0.79], ["O", 0.2737, 0.1814, 0.8042], ["Hf", 0.2834, 0.0727, 0.8582], ["O", 0.8368, 0.8897, 0.8736], ["O", 0.3561, 0.6999, 0.6451], ["O", 0.3291, 0.1671, 0.6459], ["O", 0.1891, 0.9208, 0.8252], ["O", 0.8403, 0.6887, 0.6466], ["Hf", 0.8802, 0.1012, 0.8749], ["O", 0.0104, 0.5068, 0.6457], ["B", 0.574, 0.0624, 0.8686], ["O", 0.9716, 0.0091, 0.9597], ["O", 0.9468, 0.3371, 0.684], ["O", 0.3433, 0.0645, 0.7587], ["O", 0.1793, 0.5357, 0.6802], ["O", 0.623, 0.7325, 0.6944], ["O", 0.8063, 0.6712, 0.7088], ["O", 0.1515, 0.2905, 0.6466], ["O", 0.4618, 0.9908, 0.8485], ["O", 0.5049, 0.3746, 0.8051], ["O", 0.0885, 0.454, 0.8166], ["O", 0.6039, 0.0608, 0.8065], ["Hf", 0.3131, 0.0095, 0.9393], ["Hf", 0.9808, 0.7128, 0.7311], ["B", 0.3264, 0.4184, 0.9487], ["O", 0.3608, 0.5207, 0.7257], ["O", 0.9773, 0.9531, 0.8096], ["O", 0.5399, 0.6022, 0.8778], ["Hf", 0.7898, 0.2173, 0.8142], ["O", 0.9501, 0.9896, 0.707], ["B", 0.2946, 0.6558, 0.6712], ["O", 0.748, 0.0363, 0.6879], ["O", 0.982, 0.4693, 0.9586], ["O", 0.8924, 0.1801, 0.9621], ["O", 0.3196, 0.159, 0.9604], ["O", 0.5868, 0.1793, 0.881], ["O", 0.1743, 0.8492, 0.9591], ["O", 0.8578, 0.355, 0.9096], ["Hf", 0.5744, 0.8746, 0.6732], ["Hf", 0.5051, 0.8384, 0.9451], ["O", 0.3349, 0.4343, 0.9193], ["O", 0.2524, 0.6413, 0.7781], ["Hf", 0.0584, 0.7153, 0.8387], ["O", 0.738, 0.5125, 0.9002], ["O", 0.286, 0.0038, 0.8962], ["O", 0.6719, 0.0233, 0.8712], ["O", 0.8916, 0.0994, 0.8274], ["B", 0.3016, 0.9251, 0.7547], ["O", 0.8447, 0.3369, 0.7811], ["Hf", 0.0298, 0.509, 0.7727], ["O", 0.4697, 0.8202, 0.8152], ["Hf", 0.2966, 0.6188, 0.8182], ["O", 0.3793, 0.8816, 0.7411], ["O", 0.1147, 0.8515, 0.6954], ["O", 0.5545, 0.0165, 0.6481], ["Hf", 0.354, 0.5858, 0.8958], ["O", 0.3742, 0.7509, 0.6927], ["O", 0.0526, 0.2836, 0.8863], ["B", 0.8788, 0.9908, 0.8101], ["O", 0.6219, 0.3338, 0.7591], ["O", 0.6732, 0.8577, 0.9614], ["O", 0.8653, 0.2745, 0.8561], ["O", 0.6028, 0.1884, 0.7046], ["O", 0.1626, 0.2572, 0.6985], ["Hf", 0.4684, 0.4594, 0.8428], ["O", 0.9674, 0.7851, 0.8682], ["Hf", 0.5797, 0.5909, 0.7251], ["Hf", 0.0185, 0.3448, 0.9286], ["O", 0.6917, 0.5645, 0.8413], ["O", 0.0823, 0.0409, 0.8669], ["O", 0.953, 0.6099, 0.8057], ["O", 0.5301, 0.7418, 0.748], ["O", 0.6823, 0.3226, 0.6452], ["O", 0.0925, 0.3829, 0.7548], ["O", 0.6663, 0.3327, 0.9612], ["Hf", 0.2113, 0.3231, 0.7387], ["O", 0.4442, 0.4613, 0.9636], ["O", 0.9695, 0.8754, 0.7499], ["O", 0.3912, 0.2768, 0.8605], ["O", 0.839, 0.6443, 0.9598], ["O", 0.088, 0.1098, 0.751], ["O", 0.454, 0.5796, 0.8098], ["Hf", 0.725, 0.4639, 0.7896], ["O", 0.969, 0.9907, 0.65], ["O", 0.2135, 0.682, 0.8494], ["O", 0.4767, 0.9968, 0.9584], ["O", 0.8768, 0.5576, 0.7566], ["O", 0.1869, 0.3607, 0.9594], ["O", 0.2994, 0.1041, 0.7015], ["B", 0.0425, 0.4571, 0.6692], ["Hf", 0.7395, 0.6654, 0.8774], ["Hf", 0.5992, 0.741, 0.7854], ["O", 0.6788, 0.8273, 0.6448], ["B", 0.5096, 0.9541, 0.8228], ["O", 0.9493, 0.5372, 0.8634], ["Hf", 0.3115, 0.6761, 0.7352], ["B", 0.2084, 0.9786, 0.697], ["O", 0.2926, 0.4939, 0.855], ["Hf", 0.1397, 0.9935, 0.7851], ["B", 0.9125, 0.0774, 0.948]]}, "definitions": "The barrier for holes is the channel's valence edge less the insulator's, and that for electrons is the insulator's conduction edge less the channel's. By our own rule, the glass's valence edge passes over one filled level for every 20 anions, which in oxides usually puts it 0.2 to 0.7 eV under the highest, and with nitrogen can put it further. Its conduction edge passes over up to as many empty levels that are spread over fewer than ten atoms.", "run_times": ["r²SCAN and HSE06 on the channel's crystal (4 atoms): 11 s on 16 vCPUs (Intel Xeon).", "melt, quench and vibrations of the glass with PET-MAD, 6 runs (114 atoms): 2,538 to 2,713 s each on 4 vCPUs (AMD EPYC).", "r²SCAN relaxation of the glass in the DFT code, 6 runs (114 atoms): 170 to 969 s each on 16 vCPUs (AMD EPYC, Intel Xeon).", "levels of the glass in the DFT code, once with HSE06 and twice with dielectric-dependent PBE0, 6 runs (114 atoms): 505 to 909 s each on 16 vCPUs (AMD EPYC, Intel Xeon).", "melt and quench of the insulator on the channel with PET-MAD, 10 runs (291 atoms): 1,188 to 1,873 s each on 16 vCPUs (AMD EPYC).", "r²SCAN relaxation of the stack in the DFT code, 10 runs (381 atoms): 717 to 1,431 s each on 16 vCPUs (Intel Xeon)."]}